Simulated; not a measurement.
{"step": "SiI3CH3* → CH3* + SiI3*", "face": "tetragonal MoSi₂(112)", "about": "Part of a network of reactions for the thermal atomic layer deposition of MoSi2 on itself. The slab was cut from the crystal at rev-vdW-DF2's lattice (a = 3.215, c = 7.867 Å), and is 8.3 Å thick, with its lowest 57% of atoms held and Si outermost. In rev-vdW-DF2 it had the lowest surface energy of 19 endings of 9 low-index faces that aren't polar, each in its smallest cell, at chemical potentials midway between those of the film's equilibria with its two neighbouring solids. In rev-vdW-DF2's tests of this slab with Cl, CO and an adatom, a finer k-mesh than the energies' moved an energy of adsorption by up to 0.02 eV (1.8%), a wider cell (where the site was the same) by 0.03 eV (2.3%), and more held layers by 0.09 eV (7.4%), where the percentages are of those energies' mean size. Its outer atoms shift off their symmetric places, in patterns that lie within 0.02 eV a cell of one another. The film is taken to be this form of the crystal, though it may grow in another, or be amorphous.", "method": "Plane-wave PAW DFT in our DFT code. rev-vdW-DF2 made the structures and vibrations, from starts that learned potentials proposed, and r²SCAN+rVV10, optB88-vdW and RPBE are single points on those structures. optB88-vdW is close kin to rev-vdW-DF2, so their agreement shows little, and RPBE has no dispersion, so it binds large fragments too weakly. A star marks what is adsorbed. Each fragment is alone in its cell on a clean face, where a film that grows is crowded and rough. Energies are electronic, with no zero-point energy unless they say so. The slab is Mo24Si60, with its lowest 48 atoms held, in a cell of 1.24 nm² by 27.5 Å, with a dipole correction. Its k-mesh is 2×2 shifted for structures and 3×3 for energies, which are extrapolated from a Gaussian smearing of 0.2 eV. Each energy had a search for lower electronic states. rev-vdW-DF2's also tested for a magnet, and the other methods have spin only where it found one. Wavenumbers are with the slab held still, so by the reduced mass the stretch of a bond to one of its atoms is too low, by up to about half where that atom is much the lighter. Reactants and products are each at their lowest found, and apart, from runs that aren't among those timed here. For a metal complex that any cycle doses, a whole silane, H2, O2, O3 and N2O, that is only among the forms in which it lands from the gas. Free molecules and solids were relaxed in rev-vdW-DF2 too, in cells and meshes of their own, and each method has one cutoff for them and the slab. Atoms count as bonded within 1.22 times the sum of their covalent radii plus 0.1 Å, and hollows of different stacking aren't told apart.", "search": "The learned potential PET-MAD began 36 scans and 80 guesses with the bonds half made, and refined the lowest. Another learned potential climbed from 32 copies of the lowest tops. DFT tried 4 of the lowest paths, and a lower one may exist. Moves between sites and conformers are taken to be faster than the step. One calculator jumped between all these structures, which is the likely cause of any warning on its trajectory's energy.", "known_errors": ["Against 15 barriers of small molecules on Ru, Rh, Ir and NiAl, derived from measurements (three are those of functionals that match molecular beams, one of them RPBE), the mean absolute error was 0.41 eV (46% of the mean size) in rev-vdW-DF2, 0.50 (55%) in r²SCAN+rVV10, 0.35 (39%) in optB88-vdW and 0.16 (18%) in RPBE. On average rev-vdW-DF2 put the 7 from the gas 0.56 eV (77%) too low, the 5 splittings on the surface 0.29 eV (31%) too low and the 3 recombinations 0.28 eV (22%) too high. In rev-vdW-DF2, 29 differences between them of over 0.2 eV (0.87 on average) were 58% off, and 86% had the right sign. So rev-vdW-DF2 missed our pass mark (0.2 eV and 25%, with differences under 50% off and 85% right in sign). RPBE met it. Trends between faces are barely tested. No measured case had a halogen, a precursor or a large ligand, or was on Mo or a silicide.", "A random 162 steps were searched again on PET-MAD alone, about three times as hard and from another seed. In rev-vdW-DF2 its top was over 0.1 eV lower (about 14% of a typical barrier) in 24, and that much higher in 11. Only 10 of the lower ones were converged saddles that lead to the products, and those were at most 0.5 eV lower.", "As a test of the program alone, VASP made r²SCAN+rVV10 single points on the same structures for 1099 steps of smaller fragments without spin. Its barriers differed from our DFT code's by a mean 0.004 eV (0.6% of their mean size), and by at most 0.03."], "outcome": "On the lowest proposed path DFT couldn't converge this step's saddle, so the barrier is only an estimate, which may be too high or too low. The top is no stationary point: DFT relaxed it with its reacting coordinates held where PET-MAD's path was highest, and with springs on any other bond within the adsorbate that was about to part. ", "reaction_energy_eV": {"rev-vdW-DF2": -1.22, "r²SCAN+rVV10": -1.34, "optB88-vdW": -1.24, "RPBE": -1.24, "range": "0.12 eV, 10% of their mean size (0.12 eV without RPBE)", "signs": "agree"}, "in_rev-vdW-DF2": {"apart": {"SiI3CH3*": "no bond to the slab", "CH3*": "C to 1 Si", "SiI3*": "Si to 1 Si"}, "at_the_top": {"bonds_to_the_slab_Å": {"Si5–Mo(s)": [2.61], "Si5–Si(s)": [2.64], "I6–Si(s)": [2.61], "I7–Si(s)": [2.6], "I8–Si(s)": [2.65]}, "own_bonds_Å": {"C1–H2": 1.09, "C1–H3": 1.09, "C1–H4": 1.09, "Si5–I6": 3.01, "Si5–I7": 3.01, "Si5–I8": 3.0}, "bader_charge_e": -0.86, "bader_charges_e": {"C1": -0.26, "H2": 0.01, "H3": 0.03, "H4": 0.03, "Si5": 0.43, "I6": -0.38, "I7": -0.38, "I8": -0.35}, "work_function_eV": {"clean": 4.58, "with_it": 4.71}, "d_band_centre_of_the_bonded_atoms_when_clean_eV": -0.28, "largest_move_of_a_slab_atom_Å": 0.77, "wavenumbers_cm-1": "119i 15 34 39 42 56 59 101 110 114 155 161 175 216 239 289 620 673 992 1359 1379 2954 3093 3102", "structure_Å": "C1 0.00 0.00 2.37; H2 0.41 -1.00 2.17; H3 -0.28 0.14 3.42; H4 0.58 0.83 1.96; Si5 -2.30 0.04 1.44; I6 -2.02 2.78 2.65; I7 -5.04 -0.21 2.64; I8 -2.16 -2.79 2.44; Mo(s) -2.94 0.47 -1.05; Si(s) -0.51 -0.37 -0.47; Si(s) -1.64 2.60 0.08; Si(s) -4.89 -0.71 0.09; Si(s) -1.63 -3.86 0.07"}}, "notes": ["SiI3CH3* is taken as it lands from the gas, with no full bond from its Si to the slab. A form with one may be much lower, and may be the one in which it lands on another face.", "Past the top further bonds part, to give CH3* + 3 I* + Si*, so the path doesn't end at the equation's products, and any backward rate follows only from detailed balance.", "In RPBE the reactant lies above the free molecule at this structure, so that method's rates here mean little."], "notes_on_the_results": {"doubts": ["The top moves an atom of the slab by 0.77 Å, so it doesn't simply lie on the face as that was cut."]}, "run_times": ["a search for a fragment's poses with the learned potential PET-MAD (92 atoms): 619 s on 16 vCPUs (Intel Xeon).", "a search for a step's saddles with the learned potential PET-MAD (92 atoms): 2,714 s on 16 vCPUs (AMD EPYC).", "rev-vdW-DF2 search for a saddle and its ends in our DFT code, with the learned potential PET-MAD choosing the steps (92 atoms): 5,472 s on 16 vCPUs (Intel Xeon).", "rev-vdW-DF2 relaxation of a slab in our DFT code (84 atoms): 23 s on 16 vCPUs (AMD EPYC).", "rev-vdW-DF2 single point on a slab in our DFT code, with a search for lower electronic states, 3 runs (84 to 92 atoms): 18 to 233 s each on 16 vCPUs (AMD EPYC).", "r²SCAN+rVV10 single point on a slab in our DFT code, with a search for lower electronic states, 2 runs (84 to 92 atoms): 123 to 128 s each on 16 vCPUs (AMD EPYC).", "optB88-vdW single point on a slab in our DFT code, with a search for lower electronic states, 2 runs (84 to 92 atoms): 34 to 54 s each on 16 vCPUs (AMD EPYC).", "RPBE single point on a slab in our DFT code, with a search for lower electronic states, 2 runs (84 to 92 atoms): 23 to 134 s each on 16 vCPUs (AMD EPYC, Intel Xeon).", "searches for saddles and their ends with a learned potential, and not DFT (92 atoms): 22 s on one shared H100.", "rev-vdW-DF2 force constants of an adsorbate by finite differences in our DFT code, 2 runs (92 atoms): 316 to 434 s each on 16 vCPUs (AMD EPYC, Intel Xeon)."]}